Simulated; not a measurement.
{"formula": "Zn2Te3O8", "space_group": "C2/c", "property": "the electronic and static permittivities, Born charges and optical vibrations at Γ", "method": {"name": "the dielectric response, starting from the crystal as relaxed in r²SCAN+D4", "program": "our DFT code", "run_in": "r²SCAN+D4", "as_run": ["Our DFT code calculated the response to a field by perturbation theory in r²SCAN, and the vibrations at Γ from displacements in r²SCAN+D4, for the relaxed crystal."], "by_quantity": ["birefringence: r²SCAN, of the electrons alone, at long wavelengths; in size", "electronic permittivity: r²SCAN", "refractive index: r²SCAN, of the electrons alone, at long wavelengths"], "in_general": "Perturbation theory gives the electronic permittivity and, except in most magnets, the Born charges. Where it can't take the ground state's functional, another stands in. Harmonic vibrations give the ions' part. Against measurements, r²SCAN's electronic permittivity was typically 5% off (HSE06's 2%), at worst 31% high or 66% low, and the top frequency 3%. Across 120 crystals, r²SCAN's static permittivity was typically 4% off below 20, and 21% above. Our DFT code gives the electrons' response and force constants. A repeat uses VASP. Our own scripts take slopes where runs give only forces or Berry phases, impose symmetry and sum rules, find the modes, and apply Gonze and Lee's formulas."}, "notes": ["Our DFT code calculated the response to a field by perturbation theory in r²SCAN, and the vibrations at Γ from displacements in r²SCAN+D4, for the relaxed crystal."], "structure": {"cell": {"a": 12.606, "b": 5.167, "c": 11.731, "beta": 99.57}, "sites": [["Zn", "8f", 0.2282, 0.2162, 0.344], ["Te", "4e", 0, 0.8579, 0.25], ["Te", "8f", 0.1355, 0.2029, 0.0526], ["O", "8f", 0.0815, 0.0847, 0.3552], ["O", "8f", 0.1129, 0.1097, 0.6395], ["O", "8f", 0.1959, 0.3848, 0.1873], ["O", "8f", 0.2351, 0.5176, 0.4636]], "relaxed_in": "r²SCAN+D4", "starting_structure": "a measured one from the Crystallography Open Database"}, "values": {"electronic_permittivity": "4.12 (in r²SCAN)", "static_permittivity": 16.8, "refractive_index": "2.03 (in r²SCAN)", "birefringence": "0.248 (in r²SCAN)", "lowest_optical_vibration_at_Γ_in_cm⁻¹": 49, "highest_vibration_at_Γ_without_the_longitudinal_shift_in_cm⁻¹": 755, "highest_vibration_at_Γ_with_the_longitudinal_shift_in_cm⁻¹": 765}, "notes_on_the_results": {"notes": ["Electronic permittivity ε∞, with the ions held: 3.72 along b, and from 3.91 to 4.74 in the plane of a and c, with a mean of 4.12. Well below the gap and above the vibrations, the mean gives a refractive index of 2.030, and the birefringence is 0.248.", "Born charges in e, as means over directions, with their range over an element's sites: Zn +2.45, Te +3.82 to +3.95, O −2.34 to −1.89.", "Static permittivity, with the ions free and the cell held: 10.1 along b, and from 13.5 to 26.9 in the plane of a and c, with a mean of 16.8. Of the 12.7 that the ions add to the mean, 2.84 comes from the vibration at 214 cm⁻¹ (kinetic energy 49% O, 26% Te and 25% Zn), 1.30 from that at 255 cm⁻¹ (51% O, 39% Zn and 11% Te) and 1.27 from that at 168 cm⁻¹ (56% O, 33% Te and 11% Zn). The lowest vibration that adds 0.1 or more is at 56 cm⁻¹ (56% Te, 33% O and 10% Zn), and adds 0.21. The polar vibrations' mean frequency, weighted by what each adds and taken over inverse squares, is 159 cm⁻¹.", "Optical vibrations at Γ, without the longitudinal shift, run from 49 to 755 cm⁻¹, and number 75. The lowest one's kinetic energy is 54% Te, 26% Zn and 20% O, and the highest one's 90% O. With the field that a long polar wave brings, the highest frequency in any direction is 765 cm⁻¹."]}, "run_times": {"this_calculation": ["Our DFT code, r²SCAN+D4 finite-difference Γ-point phonons with their ground state (26 atoms, 24 k-points): 6.2 min on 16 vCPUs (Intel Xeon).", "Our DFT code, r²SCAN DFPT permittivity and Born charges with their ground state (26 atoms, 24 k-points, 24-point k-mesh for the density and further k-points of its own for the field's response): 13 s on 16 vCPUs (AMD EPYC).", "Together these used 1.7 vCPU-hours."]}}